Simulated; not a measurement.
{"formula": "NH4ScF4", "space_group": "Pnma", "property": "effective masses", "method": {"name": "r²SCAN+rVV10 without spin–orbit coupling or phonons, as the bare bands' conductivity masses, averaged over each edge's carriers at 300 K", "program": "The DFT code and BoltzTraP2 26.3.1", "known_error": "We have no test on bands as narrow as its holes', whose masses depend strongly on the functional, and whose real carriers often hop as small polarons, while in our tests the electrons' masses of 12 semiconductors were 8% off HSE06's."}, "notes": ["The layers lie in the bc plane.", "A carrier's mass is the harmonic mean over directions.", "The distance to the next band is the least at one k-point, among the states within 0.1 eV of the edge.", "Values are capped at 50 mₑ. A heavier mass is only rough, and the interpolation's noise can make it far too light.", "The remaining notes are on the crystal's structure and ground state.", "The gap in r²SCAN+rVV10 is typically 20 to 30% too narrow, by our tests."], "values": {"electron_mass_mₑ": 2.4, "electron_masses_by_direction_mₑ": {"along c": 1.5, "along b": 1.7, "along a": "over 50"}, "electron_mass_within_layers_mₑ": 1.6, "electron_density_of_states_mass_mₑ": 4.6, "effective_density_of_conduction_states_at_300_K_per_cm3": 2.4e+20, "conduction_bottom_at": "Γ", "distance_to_the_next_conduction_band_eV": 0.0, "hole_mass_mₑ": 13, "hole_masses_by_direction_mₑ": {"along c": 5.3, "along b": 38, "along a": 43}, "hole_mass_within_layers_mₑ": 9.3, "hole_density_of_states_mass_mₑ": 14, "effective_density_of_valence_states_at_300_K_per_cm3": 1.3e+21, "valence_top_at": "Γ", "distance_to_the_next_valence_band_eV": 0.0}, "structure": {"cell": {"a": 13.385, "b": 7.735, "c": 8.004}, "sites": [["N", "4c", 0.0054, 0.25, 0.1234], ["N", "4c", 0.0099, 0.25, 0.6256], ["H", "4c", 0.0511, 0.25, 0.021], ["H", "4c", 0.0537, 0.25, 0.521], ["H", "4c", 0.0496, 0.25, 0.2276], ["H", "4c", 0.0558, 0.25, 0.7279], ["H", "8d", 0.0333, 0.6396, 0.3734], ["H", "8d", 0.0377, 0.6395, 0.8772], ["Sc", "8d", 0.2489, 0.5002, 0.3743], ["F", "4c", 0.2841, 0.25, 0.3285], ["F", "4c", 0.2872, 0.25, 0.9201], ["F", "8d", 0.1037, 0.054, 0.3705], ["F", "8d", 0.1062, 0.0551, 0.8786], ["F", "8d", 0.2472, 0.5473, 0.1243]], "relaxed_in": "r²SCAN+rVV10", "starting_structure": "a measured one from the Crystallography Open Database"}, "ground_state": {"method": "r²SCAN+rVV10", "program": "dft", "energy_above_hull_meV_per_atom": 0, "magnetic_order": "none"}, "notes_on_the_results": {"notes": ["Electrons, whose edge lies at Γ: 1.48 mₑ along c, 1.67 along b and over 1800 along a, with a harmonic mean of 2.35. Within the layers the mass runs from 1.48 mₑ along c to 1.67 along b, with a harmonic mean of 1.57. Their density-of-states mass, with all bands and valleys, is 4.57 mₑ. Two bands meet at the edge, to within 5 meV.", "Two bands meet at the valence top, to within 5 meV."]}, "run_times": {"this_property": ["r²SCAN+rVV10 single point with band energies, 7 runs (80 atoms, 18 k-points): from 11 s (bands at 4 k-points) to 1.9 min (bands at 320 k-points) on 16 vCPUs (AMD EPYC), summing to 6.6 min.", "BoltzTraP2, band interpolation and Boltzmann transport (80 atoms, 40 bands, 288 irreducible k-points): 14 s on 4 vCPUs (AMD EPYC).", "Together these used 1.8 vCPU-hours."]}}